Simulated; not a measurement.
{"material": "amorphous Si₈₈Ti₁₂ oxide", "nominal_atomic_percent": {"O": 66.67, "Si": 29.33, "Ti": 4.0}, "how_its_cells_were_made": "The learned potential PET-MAD-S 1.6 cooled 6 melts of about 99 atoms (starting temperature 4200 to 4500 K) at 91 to 99 K/ps, with its pressure corrected to DFT's, to 45% of their starting temperature, and then to 300 K in a few ps. VASP, in r²SCAN+rVV10 without spin, then relaxed each glass's atoms and volume at 0 K. Springs kept the hot anions from pairing. So fast a quench leaves more disorder than a real glass has, and the composition may really crystallise or unmix.", "cell": "Number 3 of 6. One cell's values scatter about the glass's.", "atoms_in_the_cell": {"O": 66, "Si": 29, "Ti": 4}, "structure": {"method": "A learned potential's quench, last relaxed in r²SCAN+rVV10 by our DFT code.", "cubic_cell_side_angstrom": 11.357, "positions_angstrom": {"O": [[7.66, 9.59, 5.92], [6.87, 5.21, 3.71], [1.28, 8.7, 8.31], [2.57, 3.08, 7.97], [8.97, 7.2, 2.36], [2.36, 7.34, 1.83], [5.39, 9.87, 10.52], [8.77, 6.9, 9.59], [2.52, 4.93, 1.07], [7.6, 2.68, 0.94], [7.54, 4.76, 6.15], [5.66, 3.31, 10.59], [0.01, 3.44, 4.09], [10.24, 1.18, 4.89], [1.17, 7.38, 6.11], [7.52, 8.76, 0.52], [6.99, 0.87, 6.08], [10.17, 9.15, 9.76], [6.35, 7.16, 2.15], [3.29, 10.18, 9.03], [5.75, 10.17, 7.22], [6.23, 2.94, 7.49], [5.78, 4.59, 1.45], [1.5, 4.44, 9.96], [2.4, 3.37, 5.23], [2.63, 8.34, 4.14], [4.54, 0.98, 9.93], [5.39, 5.35, 7.77], [0.8, 0.62, 1.09], [3.82, 6.72, 6.01], [7.2, 0.63, 2.73], [7.67, 5.09, 11.17], [10.14, 1.58, 10.99], [0.58, 3.19, 0.75], [3.08, 9.15, 6.55], [1.04, 9.76, 10.96], [11.33, 9.76, 6.16], [1.81, 5.33, 3.56], [1.2, 1.63, 9.67], [7.32, 0.06, 0.18], [7.65, 9.33, 3.09], [7.88, 4.6, 8.67], [4.42, 1.49, 6.19], [0.44, 7.11, 10.41], [10.23, 7.8, 7.55], [5.33, 1.51, 1.07], [10.57, 8.49, 0.88], [3.86, 7.59, 8.46], [10.34, 0.42, 7.86], [3.17, 10.94, 0.25], [2.26, 2.89, 2.69], [5.71, 10.59, 4.42], [8.75, 3.32, 4.16], [3.17, 2.59, 0.13], [10.17, 1.93, 2.31], [6.17, 7.58, 7.04], [1.71, 9.86, 2.2], [10.1, 4.8, 10.27], [5.64, 10.13, 1.74], [6.17, 2.99, 4.83], [0.16, 7.87, 3.17], [7.94, 9.0, 8.46], [4.27, 5.86, 3.0], [11.17, 3.1, 8.38], [1.39, 0.89, 6.37], [11.08, 5.91, 1.37]], "Si": [[6.75, 4.47, 7.54], [11.04, 1.8, 0.95], [1.67, 10.65, 0.79], [6.93, 1.24, 1.25], [6.54, 10.51, 3.04], [1.35, 3.16, 9.01], [1.67, 8.4, 2.85], [5.83, 5.71, 2.6], [10.54, 7.31, 1.98], [7.4, 4.05, 4.69], [0.29, 8.41, 7.02], [2.18, 3.34, 1.13], [4.78, 6.79, 7.34], [10.1, 2.44, 3.87], [2.68, 7.84, 5.66], [5.92, 2.08, 6.15], [2.78, 5.88, 2.38], [8.63, 5.34, 9.89], [4.65, 2.12, 11.08], [6.9, 8.98, 7.25], [4.08, 10.82, 10.27], [6.49, 10.0, 0.33], [2.9, 8.91, 8.15], [7.66, 8.09, 2.03], [6.47, 10.73, 5.84], [1.58, 3.75, 3.91], [6.71, 3.92, 0.33], [11.28, 8.61, 10.8], [9.29, 8.2, 8.81]], "Ti": [[11.08, 0.21, 6.23], [0.27, 5.41, 11.01], [2.72, 2.11, 6.45], [10.8, 1.54, 9.24]]}}, "density": {"method": "The volume that VASP's r²SCAN+rVV10 gave after the learned potential's quench.", "known_error": "It was 4% from the measured density (root mean square) in 45 oxide glasses and dense films.", "g_per_cm3": 2.34}, "thermal_conductivity": {"method": "Calculated by the harmonic theory of Allen and Feldman, in r²SCAN+rVV10 without spin, by our plane-wave PAW DFT code. That relaxed the cell's atoms again at its volume, to 0.003 eV/Å, and found its force constants by perturbation theory, at 500 eV and Γ. They were interpolated to 4×4×4 wavevectors, with the long-ranged forces of the Born charges. A mode's diffusivity sums its couplings to the others by the heat flux, and we gave that sum's delta function a Gaussian's standard deviation of 1.5 meV, which is four spacings of the lower half of the modes. The modes have Bose–Einstein statistics, and the structure is frozen at every temperature. Anharmonicity, the long free paths of sound waves, any electrons' heat and a film's interfaces are left out.", "known_error": "It usually reads low, and it failed its check on films. For about 55 bulk oxide glasses at room temperature, it gave a median 0.8 of the measured value, and 0.65 to 1.1 for eight in ten. About a quarter of those were measured as diffusivities, which we multiplied by our own heat capacities. For 19 oxide and nitride films the median was 0.8 too, but that range was 0.5 to 1.6, and it predicted the changes between one laboratory's films no better than assuming none. In–Zn and In–Ga–Zn oxides read 0.45 to 0.75, and no oxide of Hf or Zr could be checked. Other temperatures are nearly unchecked, and the cold values can be much lower still, as Si₃N₄'s was at 100 K.", "at_300_k_w_per_m_k": 0.802, "along_x_y_and_z_at_300_k_w_per_m_k": [0.828, 0.841, 0.736], "by_temperature_w_per_m_k": {"100 K": 0.417, "150 K": 0.565, "200 K": 0.667, "250 K": 0.743, "300 K": 0.802, "400 K": 0.883, "500 K": 0.935, "600 K": 0.969}}, "dielectric_response": {"method": "Perturbation theory in r²SCAN+rVV10 by our DFT code, on a shifted 2×2×2 mesh, with the ions' part from the harmonic modes at Γ. One soft mode can dominate that part in a cell.", "known_error": "These weren't themselves checked against measurements. In 356 oxide cells both constants were a median 2% above those of a method in VASP, whose static constant erred by about 25% against measured oxides. That one was 1.6 to 1.8 times too high for five of nine films with much La or Zr, and only 0.4 to 0.6 of the four highest measured constants, those of Nb₂O₅, SrTa₂O₆, LaLuO₃ and a bismuth borate.", "electronic_dielectric_constant": 2.33, "static_dielectric_constant": 4.22, "mean_born_charges_e": {"O": -1.64, "Si": 3.22, "Ti": 3.7}}, "run_times": ["r²SCAN+rVV10 relaxation, perturbation theory with a field and Allen–Feldman sums in our DFT code (99 atoms): 476 s on 16 vCPUs (AMD EPYC)."]}